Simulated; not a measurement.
{"formula": "Ag2GaAlS4", "space_group": "I-4", "property": "effective masses", "method": {"name": "r²SCAN without spin–orbit coupling or phonons, as the bare bands' conductivity masses, averaged over each edge's carriers at 300 K", "program": "The DFT code and BoltzTraP2 26.3.1", "known_error": "In our tests against HSE06 with spin–orbit coupling, r²SCAN's mean masses were 8% off for the electrons of 12 semiconductors and 13% off for the holes of nine, which were mostly too light."}, "notes": ["A carrier's mass is the harmonic mean over directions.", "The distance to the next band is the least at one k-point, among the states within 0.1 eV of the edge.", "The remaining notes are on the crystal's structure and ground state.", "r²SCAN puts Cu's and Ag's filled d levels too high, so such a compound's gap is typically 0.6 to 1.1 eV too narrow, and can close."], "structure": {"cell": {"a": 5.746, "c": 10.355}, "sites": [["Ag", "2a", 0, 0, 0], ["Ag", "2c", 0, 0.5, 0.25], ["Ga", "2b", 0, 0, 0.5], ["Al", "2d", 0, 0.5, 0.75], ["S", "8g", 0.2077, 0.2514, 0.6262]], "relaxed_in": "r²SCAN", "starting_structure": "a calculated one from the Open Quantum Materials Database"}, "values": {"electron_mass_mₑ": 0.23, "electron_masses_by_direction_mₑ": {"in the ab plane": 0.23, "along c": 0.22}, "electron_density_of_states_mass_mₑ": 0.22, "effective_density_of_conduction_states_at_300_K_per_cm3": 2.6e+18, "conduction_bottom_at": "Γ", "distance_to_the_next_conduction_band_eV": 1.09, "hole_mass_mₑ": 1.7, "hole_masses_by_direction_mₑ": {"in the ab plane": 1.7, "along c": 1.5}, "hole_density_of_states_mass_mₑ": 2.6, "effective_density_of_valence_states_at_300_K_per_cm3": 1.1e+20, "valence_top_at": "Γ", "distance_to_the_next_valence_band_eV": 0.22}, "ground_state": {"method": "r²SCAN", "program": "dft", "energy_above_hull_meV_per_atom": 1, "magnetic_order": "none"}, "run_times": {"this_property": ["r²SCAN single point with band energies, 2 runs (8 atoms, 4×4×4 k-mesh): 8 s (bands at 48 k-points) and 13 s (bands at 75 k-points) on 4 vCPUs (AMD EPYC).", "r²SCAN single point with band energies, 4 runs (8 atoms, 4×4×4 k-mesh): from 13 s (bands at 275 k-points) to 14 s (bands at 320 k-points) on 16 vCPUs, summing to 53 s.", "BoltzTraP2, band interpolation and Boltzmann transport (8 atoms, 4 bands, 633 irreducible k-points): 21 s on 4 vCPUs (Intel Xeon).", "Together these used 17 vCPU-minutes."]}}